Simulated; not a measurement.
{"formula": "Sc4ZnSnO", "space_group": "Cmcm", "property": "Bader charges", "method": {"name": "r²SCAN, with Bader's analysis of the density", "program": "our DFT code", "known_error": "In our tests on over 100 crystals, our DFT code's and VASP's mean charges of an element differed by 0.01 e in the median, and by about 0.3 e at most, in perchlorates, where our DFT code's match a calculation with all the electrons."}, "notes": ["Sites are numbered by element in the order of the structure's list, and are given only where an element's atoms differ by 0.05 e or more.", "A Bader charge is not an oxidation state: in a salt it's usually smaller, and in an alloy it also counts how the atoms share the space.", "Our own script averages the atoms' charges, and gives any maximum of the density on a bond between two like atoms of a non-metal or metalloid to those atoms.", "Electrons between the atoms, as in an electride, count as an atom's unless the density has a maximum there.", "The values leave out spin–orbit coupling."], "structure": {"cell": {"a": 6.022, "b": 14.915, "c": 6.036}, "sites": [["Sc", "4c", 0, 0.0756, 0.25], ["Sc", "4c", 0, 0.4094, 0.25], ["Sc", "8d", 0.25, 0.25, 0], ["Zn", "4c", 0, 0.8821, 0.25], ["Sn", "4c", 0, 0.6059, 0.25], ["O", "4c", 0, 0.2523, 0.25]], "relaxed_in": "r²SCAN", "starting_structure": "a calculated one from the Alexandria database"}, "values": {"mean_charges_e": {"Sc": 1.46, "Zn": -2.14, "Sn": -2.18, "O": -1.54}, "charges_of_unlike_sites_e": {"Sc1": 1.48, "Sc2": 1.49, "Sc3": 1.44}, "mean_basin_volumes_Å3": {"Sc": 12.6, "Zn": 33.7, "Sn": 39.4, "O": 12.1}}, "ground_state": {"method": "r²SCAN", "program": "our DFT code", "energy_above_hull_meV_per_atom": 96, "magnetic_order": "none"}, "run_times": {"this_property": ["Our DFT code, r²SCAN single point with Bader charges (14 atoms, 320 k-points): 15 s on 16 vCPUs (AMD EPYC)."]}}